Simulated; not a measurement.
{"material": "amorphous SiO₂/largely crystalline HfO₂ with an oxide layer of 75% Ag and 25% C", "family": "dipole layers between amorphous silica and largely crystalline hafnia", "design": {"dopant": "C", "codopant": "Ag", "share": 75}, "added_cations_1e14_per_cm2": {"Ag": 5.44, "C": 1.81}, "method": "Learned potentials made this structure. NEP89 quenched the two films, and PET-MAD relaxed them, and then, with every mass set to 25 u, melted the middle of the stack at 5000 K, held it at 3200 K for 4.5 ps, cooled it to 1400 K in 9 ps and then to 100 K, and relaxed it. r²SCAN at 500 eV (PAW, Γ point, dipole correction) then relaxed it for up to 12 steps, towards 0.12 eV/Å. Atoms tagged 0 stayed where the potentials put them, and those tagged 2 moved as one body. The undoped stacks' and crystalline oxides' values were calculated beforehand in the DFT code, with the same PAW files. A threshold shift is the vacuum step of a blank, which is the same stack with a layer of HfO₂, less this stack's. In trials with C alone, no chain of bonds joined the silica to the hafnia in 12 of 16 cells. The shift of such a cell is that of two separate faces with the oxide between them, and not of a bonded gate stack. About half of the carbon was free CO₂.", "check_against_measurements": "This method missed its check: for six elements, differences between mean shifts were 0.32 V off, where 0.25 was allowed and predicting no change gives 0.44. That supports a large change's direction, and not its size. The other quantities are unchecked. No measured shift was compared for Ag. No measured shift was compared for C.", "limits": "There is no silicon channel, gate metal or fixed charge, and the layer was put at the interface by hand. The potentials have no explicit long-range electrostatics. PET-MAD's energies favour large dipoles more than r²SCAN's do, so it probably exaggerates differences between layers. The slab's free faces can set its gap. The melt's height is fixed by an assumed volume for each oxide, which the added thickness mostly repeats.", "note": "This is one small glass. Its step scatters from glass to glass by 0.6 to 1.2 V, depending on the layer, so only the mean of many is a prediction. A state's shares are as the DFT code divides it among the atoms, and another division would give other shares.", "zero_of_the_shifts": "The blank only adds HfO₂ to HfO₂, which should shift nothing, yet its vacuum step lies 0.26 ± 0.05 V from that of the stack with no layer, for an unknown cause. So the zero of these shifts is unsure by about that much, and those from the blank were mostly more negative than the measured ones.", "threshold_shift_of_all_cells_V": {"mean": -0.906, "standard_error": 0.093, "cells": 125, "mean_from_the_stack_with_no_layer": -0.631}, "r2SCAN": {"vacuum_step_hafnia_less_silica_eV": -0.929, "slab_gap_eV": 2.423, "highest_filled_state_shares": {"O": 0.47, "Si": 0.0, "Hf": 0.02, "Ag": 0.5, "C": 0.0}, "lowest_empty_state_shares": {"O": 0.36, "Si": 0.03, "Hf": 0.02, "Ag": 0.58, "C": 0.0}, "threshold_shift_V": -0.663, "largest_force_left_eV_per_angstrom": 0.625, "dopants": {"Ag": {"effective_coordination_number": 2.54, "oxygen_bond_angstrom": 2.215, "share_of_its_oxygens_on_Si": 0.56, "share_of_its_oxygens_on_Hf": 0.33}, "C": {"effective_coordination_number": 2.48, "oxygen_bond_angstrom": 1.223, "share_of_its_oxygens_on_Si": 0.0, "share_of_its_oxygens_on_Hf": 0.4}}, "Si_O_Si_bridges": 46, "oxygens_on_one_Si": 4, "O_O_bonds": 0}, "structure_from_the_learned_potentials": {"cell_angstrom": [10.5, 10.5, 29.0], "elements": "O O O Si O Si O Si O O O Si Si O Si O Si O O Si O O O Si Si O O O Si Si O Si O Si O Si O Si O Si O O Si O Si O O O O Si O O O O O O O O O O Si O Si O Si O O O O O Si O O O O O Hf O Hf Hf Hf Hf O O O O Hf O O Hf O O Hf O O Hf O O Hf O O O Hf O O O O Hf O Hf Hf O O O Hf O Hf O Hf O Hf O O Hf O O O O O O O O O O Hf Hf O Hf O Hf O O Hf O O O Ag O Ag O Ag O Ag O C Ag C O Ag", "tags": "000101100101110000010110110111000110101010011011010010101100001101010001111121112211212122222212221121112121221222111212111222212112112122122112111111111111111", "positions_angstrom": [[5.747, 2.725, 7.669], [1.735, 3.892, 5.7], [0.318, 4.396, 7.847], [6.248, 3.087, 9.161], [6.294, 5.914, 7.529], [5.601, 3.977, 11.772], [1.351, 4.03, 10.215], [0.259, 4.372, 6.22], [9.318, 0.576, 5.439], [8.751, 6.13, 12.519], [5.131, 6.697, 5.433], [9.894, 9.016, 11.41], [0.404, 5.009, 9.35], [0.127, 2.638, 12.102], [8.843, 1.992, 6.099], [10.344, 5.91, 5.816], [7.461, 5.685, 8.631], [9.013, 8.357, 6.079], [1.593, 8.544, 7.803], [6.652, 8.939, 11.186], [6.5, 4.325, 5.478], [5.717, 8.871, 9.801], [10.21, 10.429, 12.206], [5.953, 2.95, 6.08], [1.507, 8.034, 9.324], [6.158, 7.851, 12.232], [3.918, 0.04, 8.666], [9.533, 5.078, 10.251], [10.248, 6.401, 13.06], [4.296, 8.952, 9.022], [9.634, 3.344, 5.609], [9.035, 6.769, 6.281], [1.346, 0.962, 8.471], [1.25, 3.823, 11.828], [5.666, 2.412, 12.3], [6.416, 5.857, 5.9], [0.382, 8.868, 10.132], [2.049, 9.017, 6.32], [6.718, 1.748, 9.939], [10.226, 0.905, 8.502], [7.347, 6.375, 10.098], [4.352, 7.884, 7.772], [3.193, 3.701, 6.428], [1.128, 6.472, 9.346], [8.209, 5.447, 11.164], [0.735, 9.336, 5.463], [3.034, 8.322, 9.95], [7.231, 4.297, 11.693], [9.304, 1.963, 7.668], [6.721, 1.439, 11.544], [8.743, 6.346, 7.853], [9.842, 10.011, 7.775], [0.755, 5.262, 12.498], [4.4, 3.028, 5.515], [8.325, 8.913, 10.994], [3.531, 5.275, 6.91], [5.194, 3.862, 10.148], [4.813, 5.01, 12.668], [7.236, 1.981, 5.764], [2.794, 10.474, 6.428], [9.833, 9.723, 6.175], [7.792, 6.409, 5.325], [9.731, 1.4, 11.612], [8.225, 1.647, 12.118], [3.943, 6.858, 6.536], [9.768, 1.141, 10.021], [7.516, 4.09, 8.948], [0.009, 7.933, 12.485], [2.828, 7.73, 5.722], [3.059, 2.506, 7.551], [2.815, 0.906, 7.78], [6.307, 10.415, 11.789], [1.147, 0.619, 17.386], [9.101, 2.117, 15.149], [4.374, 5.067, 18.547], [9.201, 2.758, 20.086], [0.473, 5.573, 23.244], [2.408, 2.72, 19.886], [9.126, 4.154, 18.517], [0.505, 1.494, 19.482], [2.224, 8.238, 22.14], [7.472, 5.574, 23.244], [0.44, 3.174, 18.285], [9.378, 0.36, 19.21], [7.474, 6.826, 21.661], [3.86, 7.911, 18.014], [9.222, 8.237, 22.142], [4.136, 2.623, 17.902], [7.471, 4.102, 21.857], [5.719, 2.986, 22.146], [0.472, 9.352, 21.857], [9.221, 4.426, 23.672], [7.474, 0.322, 23.25], [7.47, 1.576, 21.669], [7.321, 8.14, 18.004], [0.472, 0.321, 23.251], [5.727, 9.674, 23.672], [2.222, 4.424, 23.674], [2.432, 3.925, 18.025], [9.226, 5.468, 19.968], [7.475, 9.355, 21.853], [5.652, 7.667, 19.973], [7.582, 6.939, 19.498], [2.653, 3.414, 12.425], [5.717, 1.618, 23.623], [6.0, 0.208, 19.228], [2.22, 6.866, 23.612], [0.296, 6.738, 19.539], [5.722, 6.869, 23.614], [3.971, 5.574, 23.242], [5.827, 3.694, 18.338], [3.969, 4.101, 21.854], [9.22, 9.673, 23.675], [9.224, 1.616, 23.623], [2.2, 9.215, 18.157], [10.406, 6.532, 14.647], [5.602, 9.111, 17.919], [2.22, 1.614, 23.625], [0.942, 6.674, 16.343], [5.72, 4.428, 23.668], [3.93, 1.258, 19.452], [5.727, 2.747, 20.027], [7.123, 3.326, 15.206], [2.22, 2.984, 22.149], [0.472, 6.825, 21.659], [3.972, 6.826, 21.659], [2.225, 9.672, 23.67], [2.094, 0.181, 19.684], [9.225, 6.867, 23.616], [5.783, 9.432, 16.025], [2.177, 8.008, 19.989], [0.472, 1.574, 21.667], [0.574, 7.962, 17.972], [1.985, 5.522, 19.28], [9.22, 2.986, 22.148], [3.767, 6.673, 19.569], [3.969, 1.575, 21.667], [5.725, 8.238, 22.14], [9.225, 8.008, 20.067], [3.974, 0.321, 23.25], [3.977, 9.354, 21.856], [7.208, 5.194, 18.412], [7.704, 1.264, 19.573], [0.472, 4.101, 21.857], [10.172, 5.659, 17.608], [7.612, 2.628, 18.026], [3.304, 4.783, 14.361], [3.853, 10.43, 17.926], [2.545, 1.892, 13.775], [1.98, 8.406, 16.054], [6.054, 8.548, 14.19], [2.298, 5.213, 16.391], [4.167, 6.786, 11.534], [2.01, 2.467, 16.418], [8.11, 2.712, 15.166], [3.74, 9.519, 15.292], [1.658, 1.263, 16.373], [1.828, 0.607, 15.27], [0.739, 9.284, 14.341]]}, "structure_after_r2SCAN": {"cell_angstrom": [10.5, 10.5, 29.0], "elements": "O O O Si O Si O Si O O O Si Si O Si O Si O O Si O O O Si Si O O O Si Si O Si O Si O Si O Si O Si O O Si O Si O O O O Si O O O O O O O O O O Si O Si O Si O O O O O Si O O O O O Hf O Hf Hf Hf Hf O O O O Hf O O Hf O O Hf O O Hf O O Hf O O O Hf O O O O Hf O Hf Hf O O O Hf O Hf O Hf O Hf O O Hf O O O O O O O O O O Hf Hf O Hf O Hf O O Hf O O O Ag O Ag O Ag O Ag O C Ag C O Ag", "tags": "000101100101110000010110110111000110101010011011010010101100001101010001111121112211212122222212221121112121221222111212111222212112112122122112111111111111111", "positions_angstrom": [[5.747, 2.725, 7.669], [1.735, 3.892, 5.7], [0.318, 4.396, 7.847], [6.26, 3.071, 9.16], [6.294, 5.914, 7.529], [5.622, 3.917, 11.76], [1.367, 3.947, 10.183], [0.259, 4.372, 6.22], [9.318, 0.576, 5.439], [8.778, 6.04, 12.511], [5.131, 6.697, 5.433], [9.93, 8.956, 11.405], [0.439, 4.976, 9.358], [0.153, 2.57, 12.098], [8.843, 1.992, 6.099], [10.344, 5.91, 5.816], [7.461, 5.685, 8.631], [9.013, 8.357, 6.079], [1.593, 8.544, 7.803], [6.7, 8.893, 11.128], [6.5, 4.325, 5.478], [5.747, 8.857, 9.758], [10.232, 10.365, 12.187], [5.953, 2.95, 6.08], [1.54, 8.005, 9.319], [6.246, 7.751, 12.131], [3.918, 0.04, 8.666], [9.553, 5.055, 10.226], [10.29, 6.278, 13.017], [4.308, 8.953, 9.018], [9.634, 3.344, 5.609], [9.035, 6.769, 6.281], [1.346, 0.962, 8.471], [1.302, 3.718, 11.798], [5.708, 2.357, 12.3], [6.416, 5.857, 5.9], [0.416, 8.83, 10.128], [2.049, 9.017, 6.32], [6.732, 1.722, 9.92], [10.226, 0.905, 8.502], [7.365, 6.354, 10.1], [4.352, 7.884, 7.772], [3.193, 3.701, 6.428], [1.179, 6.436, 9.343], [8.227, 5.398, 11.144], [0.735, 9.336, 5.463], [3.058, 8.314, 9.946], [7.244, 4.244, 11.659], [9.304, 1.963, 7.668], [6.751, 1.382, 11.52], [8.743, 6.346, 7.853], [9.842, 10.011, 7.775], [0.816, 5.178, 12.421], [4.4, 3.028, 5.515], [8.368, 8.87, 10.957], [3.531, 5.275, 6.91], [5.194, 3.819, 10.149], [4.843, 4.945, 12.668], [7.236, 1.981, 5.764], [2.794, 10.474, 6.428], [9.833, 9.723, 6.175], [7.792, 6.409, 5.325], [9.757, 1.333, 11.61], [8.248, 1.585, 12.091], [3.943, 6.858, 6.536], [9.775, 1.112, 10.015], [7.516, 4.09, 8.948], [0.032, 7.828, 12.453], [2.828, 7.73, 5.722], [3.059, 2.506, 7.551], [2.815, 0.906, 7.78], [6.332, 10.355, 11.754], [1.446, 0.081, 17.202], [7.868, 1.312, 14.936], [4.581, 4.474, 18.415], [9.405, 2.172, 19.95], [0.695, 4.963, 23.106], [2.601, 2.139, 19.775], [9.329, 3.578, 18.396], [0.711, 0.911, 19.346], [2.446, 7.627, 22.001], [7.694, 4.964, 23.106], [0.648, 2.608, 18.172], [9.594, -0.214, 19.05], [7.695, 6.216, 21.522], [4.109, 7.324, 17.87], [9.444, 7.627, 22.004], [4.292, 2.026, 17.808], [7.692, 3.492, 21.718], [5.941, 2.376, 22.008], [0.693, 8.742, 21.718], [9.442, 3.816, 23.533], [7.695, -0.289, 23.112], [7.692, 0.965, 21.53], [7.52, 7.496, 17.84], [0.694, -0.29, 23.112], [5.948, 9.064, 23.533], [2.444, 3.814, 23.535], [2.627, 3.362, 17.922], [9.46, 4.868, 19.854], [7.697, 8.745, 21.715], [5.876, 7.083, 19.846], [7.792, 6.337, 19.36], [2.696, 3.27, 12.379], [5.939, 1.008, 23.484], [6.236, -0.396, 19.134], [2.442, 6.256, 23.473], [0.509, 6.154, 19.416], [5.944, 6.259, 23.476], [4.193, 4.963, 23.104], [6.016, 3.1, 18.143], [4.19, 3.49, 21.716], [9.442, 9.062, 23.536], [9.445, 1.006, 23.484], [2.448, 8.644, 18.031], [10.456, 6.318, 14.6], [5.844, 8.545, 17.81], [2.441, 1.004, 23.486], [1.085, 6.188, 16.243], [5.941, 3.818, 23.53], [4.142, 0.681, 19.338], [5.959, 2.15, 19.864], [6.181, 2.728, 15.7], [2.442, 2.373, 22.011], [0.694, 6.215, 21.52], [4.194, 6.216, 21.52], [2.446, 9.061, 23.531], [2.29, -0.392, 19.552], [9.446, 6.257, 23.478], [6.073, 9.064, 15.966], [2.417, 7.427, 19.854], [0.694, 0.963, 21.529], [0.786, 7.418, 17.867], [2.202, 4.949, 19.183], [9.442, 2.375, 22.01], [3.992, 6.093, 19.426], [4.191, 0.964, 21.528], [5.947, 7.627, 22.002], [9.434, 7.412, 19.925], [4.196, -0.289, 23.111], [4.198, 8.743, 21.717], [7.406, 4.583, 18.318], [7.919, 0.692, 19.425], [0.694, 3.49, 21.718], [10.359, 5.108, 17.49], [7.836, 2.038, 17.868], [3.472, 4.577, 14.373], [4.091, 9.844, 17.832], [2.737, 1.667, 13.678], [2.219, 7.868, 15.973], [6.425, 8.3, 14.111], [2.439, 4.726, 16.32], [4.182, 6.82, 11.685], [2.206, 1.985, 16.267], [7.038, 2.002, 15.321], [4.014, 8.72, 15.132], [1.953, 0.752, 16.209], [2.219, 0.143, 15.1], [1.127, 8.891, 14.204]]}, "run_times": ["melt and quench of 2 cells with the learned potential PET-MAD, 64 runs (159 atoms): 2,135 to 7,452 s each on 4 vCPUs (AMD EPYC, Intel Xeon).", "r²SCAN relaxation, 126 runs (159 atoms): 114 to 886 s each on 16 vCPUs (AMD EPYC, Intel Xeon).", "HSE06 single point, 4 runs (159 atoms): 567 to 666 s each on 16 vCPUs (AMD EPYC, Intel Xeon)."]}